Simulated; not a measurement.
{"formula": "Cu2BeSnS4", "space_group": "I-42m", "property": "effective masses", "method": {"name": "r²SCAN without spin–orbit coupling or phonons, as the bare bands' conductivity masses, averaged over each edge's carriers at 300 K", "program": "The DFT code and BoltzTraP2 26.3.1"}, "notes": ["A carrier's mass is the harmonic mean over directions.", "The distance to the next band is the least at one k-point, among the states within 0.1 eV of the edge.", "Spin–orbit coupling splits a degenerate valence top, and can make the holes' density-of-states mass lighter.", "The remaining notes are on the crystal's structure and ground state.", "The ground state's two gaps alone don't show whether spin–orbit coupling has inverted the bands.", "r²SCAN puts Cu's and Ag's filled d levels too high, so such a compound's gap is typically 0.6 to 1.1 eV too narrow, and can close."], "caution": "Some of these results are doubtful; see the notes after them.", "values": {"electron_mass_mₑ": 0.21, "electron_masses_by_direction_mₑ": {"in the ab plane": 0.17, "along c": 0.39}, "electron_density_of_states_mass_mₑ": 0.2, "effective_density_of_conduction_states_at_300_K_per_cm3": 2.2e+18, "conduction_bottom_at": "Γ", "distance_to_the_next_conduction_band_eV": 1.41, "hole_mass_mₑ": 0.75, "hole_masses_by_direction_mₑ": {"in the ab plane": 0.72, "along c": 0.82}, "hole_density_of_states_mass_mₑ": 1.5, "effective_density_of_valence_states_at_300_K_per_cm3": 4.7e+19, "valence_top_at": "Γ", "distance_to_the_next_valence_band_eV": 0.0}, "structure": {"cell": {"a": 5.23, "c": 10.708}, "sites": [["Cu", "4d", 0, 0.5, 0.25], ["Be", "2a", 0, 0, 0], ["Sn", "2b", 0, 0, 0.5], ["S", "8i", 0.2243, 0.2243, 0.1255]], "relaxed_in": "r²SCAN", "starting_structure": "a calculated one, made by putting other elements into a structure from the Materials Project or the Crystallography Open Database and relaxing it with the learned potential PET-OMat"}, "ground_state": {"method": "r²SCAN", "program": "dft", "energy_above_hull_meV_per_atom": 26, "magnetic_order": "none"}, "notes_on_the_results": {"notes": ["Two bands meet at the valence top.", "The gap of these bands, 0.34 eV, is well under HSE06's with spin–orbit coupling, 1.15, so a light band's mass is probably too light."], "on_the_method": {"known_error": "These bands' gap is far from HSE06's, which our tests don't cover, and a light band's mass can then be off by a factor of two or more."}}, "run_times": {"this_property": ["r²SCAN single point with band energies, 3 runs (8 atoms, 147 k-points): from 11 s (bands at 48 k-points) to 23 s (bands at 163 k-points) on 4 vCPUs (AMD EPYC), summing to 50 s.", "r²SCAN single point with band energies, 3 runs (8 atoms, 147 k-points): from 10 s (bands at 249 k-points) to 11 s (bands at 320 k-points) on 16 vCPUs (AMD EPYC), summing to 31 s.", "BoltzTraP2, band interpolation and Boltzmann transport (8 atoms, 4 bands, 546 irreducible k-points): 21 s on 4 vCPUs (AMD EPYC).", "Together these used 13 vCPU-minutes."]}}